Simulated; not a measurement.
{"material": "amorphous SiO₂/largely crystalline HfO₂ with an oxide layer of 50% Mg and 50% Sc", "family": "dipole layers between amorphous silica and largely crystalline hafnia", "design": {"dopant": "Sc", "codopant": "Mg", "share": 50}, "added_cations_1e14_per_cm2": {"Mg": 3.63, "Sc": 3.63}, "method": "Learned potentials made this structure. NEP89 quenched the two films, and PET-MAD relaxed them, and then, with every mass set to 25 u, melted the middle of the stack at 5000 K, held it at 3200 K for 4.5 ps, cooled it to 1400 K in 9 ps and then to 100 K, and relaxed it. r²SCAN at 500 eV (PAW, Γ point, dipole correction) then relaxed it for up to 12 steps, towards 0.12 eV/Å. Atoms tagged 0 stayed where the potentials put them, and those tagged 2 moved as one body. The undoped stacks' and crystalline oxides' values were calculated beforehand in the DFT code, with the same PAW files. A threshold shift is the vacuum step of a blank, which is the same stack with a layer of HfO₂, less this stack's.", "check_against_measurements": "This method missed its check: for six elements, differences between mean shifts were 0.32 V off, where 0.25 was allowed and predicting no change gives 0.44. That supports a large change's direction, and not its size. The other quantities are unchecked. Measured with Sc alone, in other stacks: −0.05 V for a whole film of its oxide, with fixed charge taken out (Adachi et al., ECS Transactions 11(4), 157, 2007).", "limits": "There is no silicon channel, gate metal or fixed charge, and the layer was put at the interface by hand. The potentials have no explicit long-range electrostatics. PET-MAD's energies favour large dipoles more than r²SCAN's do, so it probably exaggerates differences between layers. The slab's free faces can set its gap. The melt's height is fixed by an assumed volume for each oxide, which the added thickness mostly repeats.", "note": "This is one small glass. Its step scatters from glass to glass by 0.6 to 1.2 V, depending on the layer, so only the mean of many is a prediction. A state's shares are as the DFT code divides it among the atoms, and another division would give other shares.", "zero_of_the_shifts": "The blank only adds HfO₂ to HfO₂, which should shift nothing, yet its vacuum step lies 0.26 ± 0.05 V from that of the stack with no layer, for an unknown cause. So the zero of these shifts is unsure by about that much, and those from the blank were mostly more negative than the measured ones.", "threshold_shift_of_all_cells_V": {"mean": -0.277, "standard_error": 0.072, "cells": 128, "mean_from_the_stack_with_no_layer": -0.012}, "r2SCAN": {"vacuum_step_hafnia_less_silica_eV": -0.966, "slab_gap_eV": 4.252, "highest_filled_state_shares": {"O": 0.94, "Si": 0.01, "Hf": 0.05, "Mg": 0.0, "Sc": 0.0}, "lowest_empty_state_shares": {"O": 0.45, "Si": 0.0, "Hf": 0.32, "Mg": 0.01, "Sc": 0.21}, "threshold_shift_V": -0.124, "largest_force_left_eV_per_angstrom": 0.064, "dopants": {"Mg": {"effective_coordination_number": 4.39, "oxygen_bond_angstrom": 2.061, "share_of_its_oxygens_on_Si": 0.56, "share_of_its_oxygens_on_Hf": 0.69}, "Sc": {"effective_coordination_number": 5.18, "oxygen_bond_angstrom": 2.098, "share_of_its_oxygens_on_Si": 0.25, "share_of_its_oxygens_on_Hf": 0.85}}, "Si_O_Si_bridges": 40, "oxygens_on_one_Si": 15, "O_O_bonds": 0}, "structure_from_the_learned_potentials": {"cell_angstrom": [10.5, 10.5, 29.0], "elements": "O O O Si O O Si Si O O O O O O Si O O Si Si O O O Si O O Si Si Si Si O O O Si Si O O O O O O O O O Si O Si O O O O O O Si Si Si O Si O Si O Si O O Si O Si Si O O O O O O O Hf Hf O O O Hf O O O Hf O Hf Hf O O O O Hf O Hf O O Hf O Hf O Hf O O Hf O Hf O O O O O O Hf O O O O Hf Hf Hf O O O O O Hf O Hf O O O Hf Hf Hf O O Hf O Hf O O O O O O O Mg Sc Sc O O O O Mg O Mg Mg O O Sc Sc O", "tags": "010101000100110001111001111100000010100001110011001100111000000011110011212111122111122221111111211112222122122221112211222111121211211221221121111111111111111111", "positions_angstrom": [[1.491, 1.993, 9.065], [2.495, 3.9, 10.811], [9.067, 2.102, 5.559], [7.696, 7.19, 12.682], [9.126, 8.83, 7.716], [3.146, 7.169, 12.901], [10.117, 4.784, 8.44], [3.852, 3.66, 6.728], [1.049, 8.034, 7.783], [4.724, 8.421, 10.653], [8.272, 7.332, 5.716], [5.706, 0.946, 8.286], [7.486, 2.081, 10.093], [0.316, 10.116, 9.346], [5.2, 6.271, 7.342], [8.322, 10.027, 5.521], [3.523, 3.583, 8.288], [0.759, 0.966, 10.128], [3.4, 3.573, 15.18], [0.71, 6.329, 11.886], [7.1, 8.532, 11.938], [2.605, 4.09, 5.816], [10.39, 8.672, 8.719], [0.923, 0.18, 13.995], [8.527, 6.302, 11.62], [8.562, 2.007, 11.337], [7.051, 10.122, 11.592], [8.628, 3.697, 13.923], [1.323, 4.971, 6.19], [8.034, 4.657, 5.913], [4.728, 7.453, 6.336], [4.507, 6.543, 8.79], [7.152, 0.854, 9.037], [3.943, 8.838, 6.632], [2.412, 7.525, 10.28], [4.949, 4.838, 6.638], [10.061, 4.938, 10.02], [9.481, 3.463, 7.736], [6.614, 1.457, 5.84], [8.233, 0.871, 7.818], [0.058, 4.29, 5.45], [7.156, 10.054, 9.968], [1.75, 3.586, 15.16], [3.813, 7.86, 9.473], [1.112, 4.947, 7.818], [1.286, 8.006, 6.171], [10.019, 1.819, 10.694], [1.734, 0.612, 11.382], [4.82, 10.1, 6.206], [6.773, 6.34, 7.604], [9.425, 2.496, 14.704], [10.03, 7.67, 9.946], [9.26, 3.594, 6.119], [5.319, 1.043, 6.696], [2.475, 3.244, 9.447], [6.26, 6.569, 13.135], [1.873, 10.235, 12.75], [9.29, 6.03, 7.801], [9.034, 8.709, 6.092], [0.013, 8.662, 5.442], [8.076, 6.075, 6.72], [2.578, 8.879, 5.782], [1.52, 6.485, 5.693], [8.101, 0.973, 6.195], [5.678, 10.486, 12.335], [1.915, 7.398, 11.822], [9.948, 6.331, 10.867], [1.17, 8.768, 12.394], [3.565, 8.89, 8.211], [4.25, 2.17, 6.3], [3.41, 9.969, 13.163], [8.235, 0.6, 12.133], [6.936, 5.28, 22.851], [9.188, 5.152, 14.296], [4.224, 5.517, 22.951], [9.688, 9.033, 19.038], [7.152, 3.641, 14.686], [2.532, 6.117, 19.829], [2.813, 8.5, 15.639], [4.341, 1.614, 22.99], [8.248, 0.165, 22.993], [5.554, 8.866, 14.49], [7.447, 3.725, 19.726], [2.459, 9.984, 17.025], [3.524, 3.345, 16.836], [7.006, 7.207, 22.165], [1.442, 3.473, 21.382], [5.303, 7.23, 23.384], [0.022, 3.397, 22.97], [0.217, 7.199, 19.757], [9.131, 8.66, 15.973], [2.593, 6.712, 15.037], [8.76, 0.105, 18.367], [7.621, 1.798, 18.902], [8.314, 1.265, 20.706], [6.323, 2.098, 17.365], [9.599, 8.987, 22.786], [7.248, 6.695, 15.883], [4.733, 9.213, 19.295], [6.112, 0.27, 19.49], [4.424, 1.966, 17.918], [8.065, 7.965, 23.558], [8.351, 6.09, 21.02], [9.214, 5.016, 22.545], [5.732, 1.863, 21.558], [1.627, 7.125, 18.238], [2.755, 2.023, 21.909], [4.935, 5.304, 21.136], [0.71, 10.258, 19.625], [2.37, 4.929, 22.388], [3.019, 10.406, 23.15], [8.524, 8.92, 21.076], [6.426, 3.785, 21.403], [5.533, 5.271, 17.564], [1.147, 1.077, 16.898], [3.408, 9.394, 20.843], [10.298, 6.676, 23.031], [4.214, 8.843, 22.62], [7.173, 9.053, 15.65], [4.918, 8.445, 12.644], [4.672, 3.564, 23.465], [5.532, 10.424, 23.111], [8.059, 3.204, 22.449], [6.131, 8.825, 17.372], [8.405, 7.226, 18.53], [6.585, 6.923, 17.825], [4.015, 0.521, 16.223], [9.426, 1.708, 22.327], [9.056, 2.523, 17.676], [0.247, 0.259, 22.938], [5.221, 7.16, 19.297], [4.273, 5.266, 19.111], [6.868, 0.024, 21.485], [9.4, 6.59, 15.71], [10.371, 5.702, 17.362], [2.918, 7.257, 22.846], [1.728, 0.127, 21.417], [0.634, 8.721, 17.571], [1.334, 6.734, 21.639], [5.839, 8.678, 21.217], [0.373, 1.8, 20.884], [0.061, 4.97, 20.97], [0.876, 8.703, 21.754], [2.528, 5.886, 16.949], [0.662, 7.062, 14.822], [4.498, 3.313, 19.442], [1.51, 4.14, 17.181], [9.423, 5.644, 19.334], [0.254, 1.614, 18.626], [3.457, 0.389, 18.688], [6.986, 0.482, 15.194], [1.311, 3.33, 19.049], [4.019, 5.077, 14.817], [6.046, 5.353, 14.771], [8.51, 3.278, 12.337], [0.742, 1.852, 15.075], [10.371, 8.888, 14.256], [3.157, 8.433, 18.243], [4.155, 2.432, 14.341], [4.876, 0.574, 14.386], [7.799, 2.139, 15.938], [8.647, 7.846, 13.804]]}, "structure_after_r2SCAN": {"cell_angstrom": [10.5, 10.5, 29.0], "elements": "O O O Si O O Si Si O O O O O O Si O O Si Si O O O Si O O Si Si Si Si O O O Si Si O O O O O O O O O Si O Si O O O O O O Si Si Si O Si O Si O Si O O Si O Si Si O O O O O O O Hf Hf O O O Hf O O O Hf O Hf Hf O O O O Hf O Hf O O Hf O Hf O Hf O O Hf O Hf O O O O O O Hf O O O O Hf Hf Hf O O O O O Hf O Hf O O O Hf Hf Hf O O Hf O Hf O O O O O O O Mg Sc Sc O O O O Mg O Mg Mg O O Sc Sc O", "tags": "010101000100110001111001111100000010100001110011001100111000000011110011212111122111122221111111211112222122122221112211222111121211211221221121111111111111111111", "positions_angstrom": [[1.491, 1.993, 9.065], [2.439, 3.955, 10.781], [9.067, 2.102, 5.559], [7.69, 7.156, 12.633], [9.126, 8.83, 7.716], [3.188, 7.006, 12.79], [10.117, 4.784, 8.44], [3.852, 3.66, 6.728], [1.049, 8.034, 7.783], [4.693, 8.444, 10.62], [8.272, 7.332, 5.716], [5.706, 0.946, 8.286], [7.498, 2.062, 10.096], [0.328, 10.104, 9.336], [5.2, 6.271, 7.342], [8.322, 10.027, 5.521], [3.523, 3.583, 8.288], [0.786, 0.942, 10.128], [3.548, 3.372, 15.082], [0.736, 6.226, 11.842], [7.089, 8.431, 11.797], [2.605, 4.09, 5.816], [10.39, 8.672, 8.719], [0.961, -0.004, 13.94], [8.57, 6.25, 11.64], [8.586, 1.946, 11.328], [7.073, 10.038, 11.535], [8.758, 3.603, 13.901], [1.323, 4.971, 6.19], [8.034, 4.657, 5.913], [4.728, 7.453, 6.336], [4.507, 6.543, 8.79], [7.152, 0.854, 9.037], [3.943, 8.838, 6.632], [2.407, 7.438, 10.204], [4.949, 4.838, 6.638], [10.035, 4.897, 10.011], [9.481, 3.463, 7.736], [6.614, 1.457, 5.84], [8.233, 0.871, 7.818], [0.058, 4.29, 5.45], [7.17, 10.02, 9.912], [1.904, 3.33, 15.056], [3.803, 7.85, 9.452], [1.112, 4.947, 7.818], [1.286, 8.006, 6.171], [10.048, 1.782, 10.693], [1.772, 0.545, 11.359], [4.82, 10.1, 6.206], [6.773, 6.34, 7.604], [9.563, 2.368, 14.612], [10.04, 7.644, 9.938], [9.26, 3.594, 6.119], [5.319, 1.043, 6.696], [2.459, 3.258, 9.438], [6.284, 6.476, 13.072], [1.914, 10.102, 12.689], [9.29, 6.03, 7.801], [9.034, 8.709, 6.092], [0.013, 8.662, 5.442], [8.076, 6.075, 6.72], [2.578, 8.879, 5.782], [1.52, 6.485, 5.693], [8.101, 0.973, 6.195], [5.716, 10.405, 12.289], [1.946, 7.276, 11.746], [9.962, 6.292, 10.851], [1.22, 8.647, 12.307], [3.565, 8.89, 8.211], [4.25, 2.17, 6.3], [3.448, 9.829, 13.099], [8.264, 0.512, 12.075], [7.168, 4.902, 22.705], [9.32, 5.046, 14.299], [4.456, 5.14, 22.805], [9.917, 8.666, 18.857], [7.288, 3.504, 14.658], [2.763, 5.731, 19.694], [3.0, 8.225, 15.5], [4.573, 1.237, 22.844], [8.48, -0.212, 22.847], [5.63, 8.751, 14.392], [7.667, 3.351, 19.581], [2.641, 9.674, 16.929], [3.688, 3.129, 16.74], [7.238, 6.83, 22.018], [1.674, 3.096, 21.235], [5.535, 6.852, 23.238], [0.254, 3.02, 22.824], [0.415, 6.84, 19.623], [9.253, 8.442, 15.976], [2.66, 6.468, 14.9], [9.021, -0.214, 18.274], [7.802, 1.414, 18.765], [8.541, 0.916, 20.563], [6.473, 1.766, 17.259], [9.831, 8.61, 22.64], [7.38, 6.486, 15.726], [4.966, 8.858, 19.159], [6.361, -0.117, 19.362], [4.57, 1.662, 17.752], [8.297, 7.588, 23.411], [8.583, 5.712, 20.874], [9.446, 4.639, 22.398], [5.964, 1.486, 21.411], [1.873, 6.788, 18.145], [2.987, 1.646, 21.762], [5.167, 4.927, 20.99], [0.953, 9.868, 19.431], [2.602, 4.552, 22.242], [3.251, 10.029, 23.004], [8.756, 8.543, 20.929], [6.658, 3.408, 21.256], [5.74, 4.951, 17.39], [1.32, 0.756, 16.792], [3.632, 9.018, 20.701], [10.53, 6.299, 22.884], [4.446, 8.466, 22.474], [7.31, 8.814, 15.498], [4.921, 8.317, 12.593], [4.904, 3.187, 23.319], [5.764, 10.047, 22.964], [8.291, 2.827, 22.303], [6.29, 8.52, 17.264], [8.674, 6.794, 18.21], [6.764, 6.609, 17.664], [4.116, 0.294, 16.091], [9.658, 1.331, 22.181], [9.207, 2.18, 17.519], [0.479, -0.118, 22.792], [5.436, 6.798, 19.166], [4.502, 4.897, 18.967], [7.1, -0.353, 21.338], [9.567, 6.38, 15.826], [10.605, 5.296, 17.28], [3.15, 6.88, 22.7], [1.96, -0.25, 21.271], [0.834, 8.312, 17.391], [1.566, 6.357, 21.493], [6.071, 8.301, 21.071], [0.613, 1.406, 20.741], [0.293, 4.595, 20.826], [1.108, 8.326, 21.607], [2.675, 5.611, 16.78], [0.724, 6.883, 14.777], [4.715, 2.958, 19.314], [1.66, 3.844, 17.082], [9.659, 5.242, 19.207], [0.409, 1.251, 18.514], [3.695, 0.049, 18.563], [7.155, 0.264, 15.086], [1.489, 2.98, 18.921], [4.121, 4.88, 14.683], [6.143, 5.171, 14.664], [8.558, 3.22, 12.314], [0.848, 1.642, 15.016], [10.426, 8.702, 14.234], [3.371, 8.102, 18.109], [4.354, 2.268, 14.251], [5.033, 0.405, 14.291], [7.938, 1.938, 15.826], [8.582, 7.913, 13.743]]}, "run_times": ["melt and quench of 2 cells with the learned potential PET-MAD, 64 runs (162 atoms): 2,001 to 4,975 s each on 4 vCPUs (AMD EPYC, Intel Xeon).", "r²SCAN relaxation, 128 runs (162 atoms): 108 to 693 s each on 16 vCPUs (AMD EPYC, Intel Xeon).", "HSE06 single point, 4 runs (162 atoms): 415 to 692 s each on 16 vCPUs (AMD EPYC)."]}